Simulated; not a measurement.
{"formula": "BiSb7Te12", "space_group": "C2/m", "property": "point defect", "of": {"defect": "V on Sb's site", "site": ["Sb", "8j", 0.1004, 0.2498, 0.8055]}, "method": {"name": "r²SCAN+rVV10 supercell at one k-point, searched from several starting structures in PBEsol, corrected for its size, and set against HSE06's band edges", "program": "VASP 6.6.1, with our DFT code for the band edges and the permittivity, and pydefect 0.10.1 for the correction", "known_error": "Twenty-nine levels of Ti to Cu, nearly all in tetrahedral semiconductors, were 0.2 eV from measured ones on average, but both in gaps of over 3.5 eV were 0.8 too high; formation energies were 0.5 eV off for Schottky and Frenkel pairs, nearly all in halides, and a like calculation of neutral oxygen vacancies was 0.8 eV off."}, "notes": ["Where V has a partly filled d or f shell, its levels are less sure, since r²SCAN misplaces such a shell.", "Only the nearest neighbours are listed, so longer bonds may be left out.", "The remaining notes are on the crystal's structure and ground state.", "The ground state's band edges weren't searched for again with spin–orbit coupling, so its gap with that may be too wide. The ground state's two gaps alone don't show whether spin–orbit coupling has inverted the bands.", "Without spin–orbit coupling, the gap in r²SCAN+rVV10 of a compound of Pb, Bi or Po can be far wider than the real one, as it is in PbTe and Bi₂Te₃.", "With spin–orbit coupling a gap in r²SCAN+rVV10 is usually too narrow, unless the bands are inverted, so it needn't be nearer the real one than the gap without."], "caution": "Some of these results are doubtful; see the notes after them.", "structure": {"cell": {"a": 14.898, "b": 17.192, "c": 11.474, "beta": 115.62}, "sites": [["Bi", "4i", 0.1035, 0, 0.8066], ["Sb", "4i", 0.3949, 0, 0.1879], ["Sb", "8j", 0.1004, 0.2498, 0.8055], ["Sb", "8j", 0.146, 0.375, 0.1919], ["Sb", "8j", 0.1477, 0.1257, 0.1908], ["Te", "2a", 0, 0, 0], ["Te", "2b", 0, 0.5, 0], ["Te", "4g", 0, 0.2499, 0], ["Te", "4i", 0.2198, 0, 0.6411], ["Te", "4i", 0.2852, 0, 0.3531], ["Te", "8j", 0.0341, 0.3754, 0.3547], ["Te", "8j", 0.0393, 0.1284, 0.3591], ["Te", "8j", 0.215, 0.2503, 0.6455], ["Te", "8j", 0.2491, 0.3741, -0.0004]], "relaxed_in": "r²SCAN+rVV10", "starting_structure": "an ordered model of a disordered alloy, made by putting other elements into a structure from the Materials Project or the Crystallography Open Database and relaxing it with the learned potential PET-OMat"}, "values": {"host_band_gap_eV": 0.48, "stable_charges": [0, -1], "further_charges_may_be_stable": true, "transition_levels": [{"charges": "0/-1", "above_valence_band_eV": null, "below_conduction_band_eV": null}], "formation_energy_with_fermi_level_at_valence_band_top_eV": {"0": null, "-1": 0.47}, "formation_energy_with_fermi_level_in_mid_gap_eV": 0.23, "growth_for_these_energies": {"favours_the_defect": "most", "chemical_potentials_from_elements_at_0_K_eV": {"V": -1.19, "Sb": 0.0}, "in_equilibrium_with": ["elemental Sb", "solid Bi₂Te₃ from the Materials Project", "solid VTe₂ (structure by analogy)"]}, "unpaired_electrons": {"-1": 3}}, "ground_state": {"method": "r²SCAN+rVV10", "program": "our DFT code", "energy_above_hull_meV_per_atom": 0, "magnetic_order": "none"}, "notes_on_the_results": {"notes": ["Charges from +2 to −2 were calculated, in a supercell of 80 atoms whose images lie 13.7 Å apart. There, at one mean-value k-point, away from Γ, VASP relaxed 29 defect structures with PBEsol, and then, with r²SCAN+rVV10, the best at each charge that the defect held. A relaxation stops, often at its first step in the second functional, once it is predicted to gain under 4 meV more in the first or 8 meV in the second, and that gain is counted. One that runs out of steps may have up to 50 meV left. The size correction (after Kumagai and Oba) uses a static permittivity of 24 to over 200 by axis, from our DFT code's perturbation theory with r²SCAN. That functional gives this crystal a direct gap of only 0.34 eV, so the permittivity is a rough one, from a coarse k-mesh that avoids the points of high symmetry. Of three sites it is on the one that is lowest at a charge of +2, by 0.00 and 0.02 eV in PBEsol. Its other charges were started only there, and on another site its levels may differ. Of the four sites that Sb has, only three were calculated.", "Aligned by the mean electrostatic potential, HSE06's valence-band top lies 0.12 eV below r²SCAN+rVV10's, and its conduction-band bottom 0.05 eV above r²SCAN+rVV10's, whose gap is 0.31 eV with the supercell's settings. These values leave out spin–orbit coupling, which narrows the ground state's gap by 0.14 eV. Unless it is said below, a deep level stays put while those edges move, so its depth changes by that edge's shift.", "The level (0/−1) isn't given: a further hole may well be held like the one before it, but this method can't show how deeply. It isn't known whether the defect can turn positive.", "At a charge of −1, with three unpaired electrons and 86% of the atoms' spin on one V, it has 6 Te at 2.83 to 2.94 Å, where Sb had 6 Te at 2.98 to 3.20 Å.", "These further numbers aren't settled. By r²SCAN+rVV10's own states, at +2, +1, 0, −1 and −2, (0/−1) lies 0.06 eV inside the valence band. A carrier in a wide orbital is counted from its band edge there, and moves with it from r²SCAN to HSE06. The energy of so spread a hole depends on the cell. At its one k-point, the perfect crystal's highest filled level lies 0.22 eV below the valence-band top.", "These numbers aren't settled, and are only for information. With the Fermi level at the valence-band top, the formation energy came out at 0.47 eV or less at a charge of 0. A bound isn't a run's energy, but that of the next charge with a weakly bound carrier added.", "With the Fermi level at the valence-band top, the formation energy is 1.18 eV at a charge of +2, 0.62 eV at +1 and 2.88 eV at −2. By these runs those charges are never stable, and in a larger cell the defect may not keep them.", "With the Fermi level less than 0.01 eV below the conduction-band bottom its energy is below zero, so it would form until it had pushed the Fermi level back."]}, "run_times": {"this_property": ["Our DFT code, r²SCAN single point (40 atoms, 8 k-points): 31 s on 4 vCPUs (Intel Xeon).", "Our DFT code, r²SCAN single point (40 atoms, 36 k-points): 30 s on 16 vCPUs (AMD EPYC).", "Our DFT code, r²SCAN single point with band energies, 4 runs (40 atoms, 3×3×3 k-mesh): from 37 s (bands at 30 k-points) to 77 s (bands at 59 k-points) on 16 vCPUs (AMD EPYC), summing to 3.2 min.", "Our DFT code, r²SCAN single point with band energies (40 atoms, 18 k-points, bands at 4 k-points): 75 s on 4 vCPUs (Intel Xeon 6975P-C).", "Our DFT code, HSE06 single point with band energies (40 atoms, 4 k-points, bands at 5 k-points): 10 min on 32 vCPUs (AMD EPYC).", "Our DFT code, r²SCAN DFPT permittivity and Born charges with their ground state (40 atoms, 9 k-points): 3.4 min on one H100 GPU.", "Our DFT code, r²SCAN DFPT Γ-point phonons with their ground state (40 atoms, 9 k-points): 11 s on one H100 GPU.", "pydefect, finite-size charge corrections, 27 runs: 2 to 4 s each on 4 vCPUs, summing to 80 s.", "Its runs, timed or not, include those on the perfect crystal, and any on an element, but not those behind its hull of competing phases."]}}